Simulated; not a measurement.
{"formula": "FeAsTe", "space_group": "P2_1", "property": "relaxed structure and formation energy", "method": {"name": "r²SCAN", "program": "dft", "known_error": "On compounds other than oxides and halides in our tests, it missed measured formation enthalpies by 0.06 eV per atom and volumes by 1.6% on average. Its competing phases and elements may have used any of our builds. Put on one zero, their energies agreed within 0.13 meV per atom in nine of ten, but about one magnetic run in fifty ended in another state."}, "notes": ["A learned potential took the relaxation's first steps, and DFT finished it. No distortion of lower symmetry was looked for, except any that an order of spins or orbitals brings, so the crystal may be unstable against one.", "The values with spin–orbit coupling rest on a further run, with no atom moved. All the others leave it out.", "The hull is built from a list of measured and predicted phases of these elements, in the same method. Most of those were relaxed by a learned potential and then loosely by DFT, which in a few left the potential's cell as it was.", "In our tests the cohesive energies of 22 transition metals missed by 0.4 eV per atom on average, and a compound carries its elements' errors in proportion.", "A label such as Fe1 counts that element's sites, in the structure's order."], "caution": "Some of these results are doubtful; see the notes after them.", "values": {"formation_energy_eV_per_atom": -0.038, "energy_above_hull_meV_per_atom": 78, "cohesive_energy_eV_per_atom": 3.31, "band_gap_eV": 0.7, "gap_is_direct": false, "least_direct_gap_eV": 0.75, "density_g_per_cm3": 7.95, "volume_Å3_per_atom": 17.99, "magnetic_order": "none", "formation_energy_with_spin_orbit_eV_per_atom": -0.033, "band_gap_with_spin_orbit_eV": 0.66, "least_direct_gap_with_spin_orbit_eV": 0.74, "dimensions_of_bonding": 3, "is_polar": true, "nearest_neighbours_Å": {"Fe–As": 2.33, "Fe–Te": 2.46}, "neighbours": {"Fe1": "3 As (2 at 2.34 and 1 at 2.46 Å) and 3 Te (1 at 2.46, 1 at 2.56 and 1 at 2.57 Å) [FeAs₃Te₃ octahedron, angles 82 to 103°]", "Fe2": "3 As (1 at 2.33, 1 at 2.43 and 1 at 2.50 Å) and 3 Te (2 at 2.48 and 1 at 2.58 Å) [FeAs₃Te₃ octahedron, angles 80 to 103°]", "As1": "3 Fe (1 at 2.33 and 2 at 2.34 Å) and 1 Te at 2.72 Å", "As2": "3 Fe (1 at 2.43, 1 at 2.46 and 1 at 2.50 Å) and 1 Te at 2.68 Å", "Te1": "3 Fe (1 at 2.46 and 2 at 2.48 Å) and 1 As at 2.68 Å", "Te2": "3 Fe (1 at 2.56, 1 at 2.57 and 1 at 2.58 Å) and 1 As at 2.72 Å"}, "shortest_distances_of_other_pairs_Å": {"Fe–Fe": 2.97}, "lowest_mixture_of_other_formulas": [{"formula": "FeAs2", "space_group": "Pnnm", "share_of_atoms": 0.5, "formation_energy_eV_per_atom": -0.134, "structure_is_from": "the Materials Project"}, {"formula": "FeTe", "space_group": "Cmme", "share_of_atoms": 0.333, "formation_energy_eV_per_atom": -0.134, "structure_is_from": "the Materials Project"}, {"formula": "Te", "share_of_atoms": 0.167}], "energy_above_that_mixture_meV_per_atom": 74}, "measured": ["Measured on FeAsTe (arsenopyrite type, P21/c): density 7.98 g/cm³ (298 K, X-ray density)."], "structure": {"cell": {"a": 6.184, "b": 6.108, "c": 6.241, "beta": 113.7}, "sites": [["Fe", "2a", 0.2188, 0, 0.4703], ["Fe", "2a", 0.2324, 0.5022, 0.953], ["As", "2a", 0.1463, 0.6516, 0.5842], ["As", "2a", 0.3545, 0.1451, 0.871], ["Te", "2a", 0.1577, 0.871, 0.0768], ["Te", "2a", 0.3511, 0.3747, 0.3798]], "relaxed_in": "r²SCAN", "before_relaxation": {"source": "a calculated one from the Alexandria database", "space_group": "P2_1", "cell": {"a": 6.218, "b": 6.128, "c": 6.282, "beta": 114.02}, "sites": [["Fe", "2a", 0.2194, 0, 0.4693], ["Fe", "2a", 0.2328, 0.5, 0.952], ["As", "2a", 0.1454, 0.6535, 0.5837], ["As", "2a", 0.3559, 0.1467, 0.869], ["Te", "2a", 0.1578, 0.8686, 0.0762], ["Te", "2a", 0.3518, 0.3724, 0.3786]]}}, "notes_on_the_results": {"notes": ["With a gap as narrow as this crystal's, r²SCAN can put the wrong valley lowest, as it does in Ge.", "Through its 3 As, each Fe shares corners with 6 Fe (Fe–As–Fe 79 to 131°). That count leaves out Te.", "The formation energy is relative to ferromagnetic bcc Fe, black As (not its usual form) and trigonal Te.", "The crystal lies 78 meV per atom above another structure of this formula, one from the Materials Project in space group P2_1/c. That structure has a formation energy of −0.116 eV per atom and 17.9 Å³ per atom, and is listed with 12 atoms in its primitive cell. On its own mesh of k-points, that structure's gap is 1.0 eV in r²SCAN (a full calculation, which looks between those k-points, may find it up to 1 eV narrower, or closed). The Materials Project or the COD lists a sample in that space group.", "No moments survive from a start with parallel spins.", "The band gap is indirect, from the zone-boundary point k = (0.5, 0, 0) to Γ. The least direct gap lies at the zone-boundary point k = (0.5, 0, 0). Here k is in the reciprocal axes of the conventional cell.", "Without spin–orbit coupling, a narrow gap in r²SCAN of a compound of Sb, Te, Hg or Tl can be too wide as well as too narrow."]}, "run_times": {"relaxation_and_ground_state": ["The learned potential PET-OMat, first guess at the structure, which DFT may not use (12 atoms): 8 s on 4 vCPUs (AMD EPYC).", "r²SCAN single point, 4 runs (12 atoms): from 27 s (180 k-points) to 52 s (48 k-points, spin-polarised) on 4 vCPUs, summing to 2.6 min.", "r²SCAN relaxation (12 atoms, 96 k-points, 6 steps): 19 s on 16 vCPUs (AMD EPYC).", "r²SCAN single point with band energies, 2 runs (12 atoms, 5×5×5 k-mesh): 13 s (bands at 48 k-points) and 24 s (bands at 199 k-points) on 16 vCPUs (AMD EPYC).", "r²SCAN+SOC single point with band energies (12 atoms, 56 k-points, bands at 13 k-points): 25 s on 16 vCPUs (AMD EPYC).", "Together these used 32 vCPU-minutes."]}}